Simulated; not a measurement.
{"step": "Si2* → 2 Si*", "face": "NiAl(110)", "about": "Part of a survey of atoms and small clusters of C, B, Si and P, some with N or O, which a precursor or co-reactant might leave in the thermal atomic layer deposition of NiAl on itself. The slab was cut from the crystal at rev-vdW-DF2's lattice (a = 2.881 Å), and is 6.2 Å thick, with its lowest 50% of atoms held and Al and Ni outermost. In rev-vdW-DF2 it had the lowest surface energy of 8 endings of 5 low-index faces that aren't polar, each in its smallest cell, at chemical potentials midway between those of the film's equilibria with its two neighbouring solids. In rev-vdW-DF2's tests of this slab with Cl, CO and an adatom, a finer k-mesh than the energies' moved an energy of adsorption by up to 0.02 eV (1.2%), a wider cell (where the site was the same) by 0.01 eV (1.1%), and more held layers by 0.04 eV (2.9%), where the percentages are of those energies' mean size.", "method": "Plane-wave PAW DFT in our DFT code. rev-vdW-DF2 made the structures and vibrations, from starts that learned potentials proposed, and r²SCAN+rVV10, optB88-vdW and RPBE are single points on those structures. optB88-vdW is close kin to rev-vdW-DF2, so their agreement shows little, and RPBE has no dispersion, so it binds large fragments too weakly. A star marks what is adsorbed. Each fragment is alone in its cell on a clean face, where a film that grows is crowded and rough. Energies are electronic, with no zero-point energy unless they say so. The slab is Al32Ni32, with its lowest 32 atoms held, in a cell of 0.94 nm² by 20 Å, with a dipole correction. Its k-mesh is 2×2 shifted for structures and 3×3 for energies, which are extrapolated from a Gaussian smearing of 0.2 eV. Each energy had a search for lower electronic states. rev-vdW-DF2's also tested for a magnet, and the other methods have spin only where it found one. Wavenumbers are with the slab held still, so by the reduced mass the stretch of a bond to one of its atoms is too low, by up to about half where that atom is much the lighter. Reactants and products are each at their lowest found, and apart, from runs that aren't among those timed here. Atoms count as bonded within 1.22 times the sum of their covalent radii plus 0.1 Å, and hollows of different stacking aren't told apart.", "search": "The learned potential PET-MAD began 18 scans and 40 guesses with the bonds half made, and refined the lowest, which it also tried at 24 other places. Another learned potential climbed from 32 copies of the lowest tops. DFT tried 2 of the lowest paths, and a lower one may exist. Moves between sites and conformers are taken to be faster than the step. One calculator jumped between all these structures, which is the likely cause of any warning on its trajectory's energy.", "known_errors": ["Against 15 barriers of small molecules on Ru, Rh, Ir and NiAl, derived from measurements (three are those of functionals that match molecular beams, one of them RPBE), the mean absolute error was 0.41 eV (46% of the mean size) in rev-vdW-DF2, 0.50 (55%) in r²SCAN+rVV10, 0.35 (39%) in optB88-vdW and 0.16 (18%) in RPBE. On average rev-vdW-DF2 put the 7 from the gas 0.56 eV (77%) too low, the 5 splittings on the surface 0.29 eV (31%) too low and the 3 recombinations 0.28 eV (22%) too high. In rev-vdW-DF2, 29 differences between them of over 0.2 eV (0.87 on average) were 58% off, and 86% had the right sign. So rev-vdW-DF2 missed our pass mark (0.2 eV and 25%, with differences under 50% off and 85% right in sign). RPBE met it. Trends between faces are barely tested. No measured case had a halogen, a precursor or a large ligand, or was on Mo or a silicide.", "No measured case had B, Si, P, a bare cluster or a C–C scission, and the error in an energy of formation grows with each atom.", "A random 162 steps were searched again on PET-MAD alone, about three times as hard and from another seed. In rev-vdW-DF2 its top was over 0.1 eV lower (about 14% of a typical barrier) in 24, and that much higher in 11. Only 10 of the lower ones were converged saddles that lead to the products, and those were at most 0.5 eV lower.", "As a test of the program alone, VASP made r²SCAN+rVV10 single points on the same structures for 1099 steps of smaller fragments without spin. Its barriers differed from our DFT code's by a mean 0.004 eV (0.6% of their mean size), and by at most 0.03."], "outcome": "The top is a saddle that was converged on DFT's forces, with a negative curvature along its mode. DFT relaxations from its two sides gave the structures before and after it. Those could stop at 0.05 eV/Å, so either may be a shelf and no true minimum.", "top_above_the_reactants_eV": {"rev-vdW-DF2": 0.28, "r²SCAN+rVV10": 0.38, "optB88-vdW": 0.25, "RPBE": 0.32, "range": "0.13 eV, 42% of their mean size (0.13 eV without RPBE)"}, "reaction_energy_eV": {"rev-vdW-DF2": 0.25, "r²SCAN+rVV10": 0.29, "optB88-vdW": 0.21, "RPBE": 0.34, "range": "0.13 eV, 48% of their mean size (0.08 eV without RPBE)", "signs": "agree"}, "rates": {"about": "By transition-state theory, at kT/h over the highest in free energy of the top and the two sides, with no tunnelling, diffusion or count of equivalent paths. Where two fragments meet, a constant is per site, and is to be multiplied by both coverages. The adsorbate's atoms vibrate harmonically on a rigid slab, with imaginary modes and those under 50 cm⁻¹ raised to that, which understates the entropy of what is loosely bound.", "°C": [200, 300, 400], "forward": {"rev-vdW-DF2_zero_point_change_to_the_top_eV": -0.01, "rev-vdW-DF2_prefactor_over_the_top_at_300_°C_per_s": "4.1e+12", "log10_rate_constant_per_s": {"rev-vdW-DF2": [9.8, 10.3, 10.6], "r²SCAN+rVV10": [8.6, 9.3, 9.8], "optB88-vdW": [10.0, 10.5, 10.8], "RPBE": [9.0, 9.7, 10.2], "range": [1.4, 1.2, 1.0], "range_without_RPBE": [1.4, 1.2, 1.0]}}, "backward": {"rev-vdW-DF2_zero_point_change_to_the_top_eV": -0.02, "rev-vdW-DF2_prefactor_over_the_top_at_300_°C_per_s": "8.7e+12", "log10_rate_constant_per_s": {"rev-vdW-DF2": [12.8, 12.9, 12.9], "r²SCAN+rVV10": [12.1, 12.3, 12.4], "optB88-vdW": [12.6, 12.7, 12.8], "RPBE": [13.0, 13.1, 13.1], "range": [0.9, 0.8, 0.7], "range_without_RPBE": [0.7, 0.6, 0.5]}}}, "in_rev-vdW-DF2": {"apart": {"Si2*": "Si to 2 Al and 2 Ni (×2)", "Si*": "Si to 2 Al and 2 Ni"}, "along_the_path": {"before": {"eV_against_the_top_on_the_structures_mesh": -0.03, "parting_Si1–Si2_Å": 2.62, "bonded": "Si to 1 Al and 2 Ni (×2)"}, "top": {"eV_against_the_top_on_the_structures_mesh": 0.0, "parting_Si1–Si2_Å": 3.17, "bonded": "Si to 1 Al and 2 Ni (×2)"}, "after": {"eV_against_the_top_on_the_structures_mesh": -0.05, "parting_Si1–Si2_Å": 3.95, "bonded": "Si to 2 Al and 2 Ni (×2)"}}, "at_the_top": {"bonds_to_the_slab_Å": {"Si1–Ni(s)": [2.33, 2.33], "Si1–Al(s)": [2.51], "Si2–Ni(s)": [2.33, 2.33], "Si2–Al(s)": [2.51]}, "bader_charge_e": -0.19, "bader_charges_e": {"Si1": -0.1, "Si2": -0.1}, "work_function_eV": {"clean": 4.89, "with_it": 5.02}, "d_band_centre_of_the_bonded_atoms_when_clean_eV": -1.53, "largest_move_of_a_slab_atom_Å": 0.24, "wavenumbers_cm-1": "52 147 153 158 280 283", "structure_Å": "Si1 0.00 0.00 1.70; Si2 2.59 -1.83 1.70; Al(s) 1.30 -0.92 -0.24; Ni(s) -1.23 -0.86 -0.08; Ni(s) 0.40 1.45 -0.08; Ni(s) 3.82 -0.97 -0.08; Ni(s) 2.19 -3.28 -0.08"}}, "doubts": ["Some of these results are doubtful; see the notes after them."], "notes_on_the_results": {"doubts": ["On a rigid slab the saddle has no imaginary mode, so its lowest one is left out of the rates."]}, "run_times": ["a search for a fragment's poses with the learned potential PET-MAD (66 atoms): 120 s on 16 vCPUs (Intel Xeon).", "a search for a step's saddles with the learned potential PET-MAD (66 atoms): 403 s on 16 vCPUs (Intel Xeon).", "rev-vdW-DF2 search for a saddle and its ends in our DFT code, with the learned potential PET-MAD choosing the steps, 2 runs (66 atoms): 124 to 147 s each on 16 vCPUs (AMD EPYC, Intel Xeon).", "rev-vdW-DF2 relaxation of a slab in our DFT code (64 atoms): 23 s on 16 vCPUs (AMD EPYC).", "rev-vdW-DF2 single point on a slab in our DFT code, with a search for lower electronic states, 3 runs (64 to 66 atoms): 11 to 204 s each on 16 vCPUs (AMD EPYC).", "r²SCAN+rVV10 single point on a slab in our DFT code, with a search for lower electronic states, 2 runs (64 to 66 atoms): 55 to 64 s each on 16 vCPUs (AMD EPYC).", "optB88-vdW single point on a slab in our DFT code, with a search for lower electronic states, 2 runs (64 to 66 atoms): 19 to 60 s each on 16 vCPUs (AMD EPYC, Intel Xeon).", "RPBE single point on a slab in our DFT code, with a search for lower electronic states, 2 runs (64 to 66 atoms): 16 to 20 s each on 16 vCPUs (AMD EPYC).", "searches for saddles and their ends with a learned potential, and not DFT (66 atoms): 11 s on one shared H100.", "rev-vdW-DF2 force constants of an adsorbate by finite differences in our DFT code (66 atoms): 77 s on 16 vCPUs (AMD EPYC)."]}